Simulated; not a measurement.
{"formula": "TlCuSb2S4", "space_group": "Cmcm", "property": "Mössbauer parameters", "of": {"nucleus": "121Sb"}, "method": {"name": "r²SCAN", "program": "dft", "known_error": "In our tests its isomer shifts missed 16 measured ones by 0.5 mm/s on average, and its quadrupole couplings missed 83 measured ones of various elements, three of them Sb's, by 10% in the median."}, "notes": ["The parameters are for atoms at rest. Velocities are for the γ ray of 37.13 keV. The coupling is eQVzz, for the ground level's tabulated quadrupole moment Q of −543 mb (Stone, IAEA, INDC(NDS)-0833, 2021).", "The isomer shift is against InSb, from the density at the nucleus by a straight line that is fitted to the measured shifts of 16 sites. In our tests that line put InSb itself at +0.47 mm/s, and not at zero. How well it ranks similar crystals hasn't been tested.", "Spin–orbit coupling is left out, which can move the gradients at and beside Tl and Sb. In our tests it moved some heavy elements' by next to nothing, and Bi's in Bi₂Se₃ by over half.", "The remaining notes are on the crystal's structure and ground state.", "The ground state's two gaps alone don't show whether spin–orbit coupling has inverted the bands.", "r²SCAN puts Cu's and Ag's filled d levels too high, so such a compound's gap is typically 0.6 to 1.1 eV too narrow, and can close."], "structure": {"cell": {"a": 3.971, "b": 13.342, "c": 14.11}, "sites": [["Tl", "4c", 0, 0.1025, 0.25], ["Cu", "4c", 0, 0.8377, 0.25], ["Sb", "8f", 0, 0.3654, 0.0584], ["S", "4a", 0, 0, 0], ["S", "4c", 0, 0.4193, 0.25], ["S", "8f", 0, 0.2633, 0.6093]], "relaxed_in": "r²SCAN", "starting_structure": "a calculated one from the Alexandria database"}, "values": {"sites": {"Sb": {"isomer_shift_mm_per_s": -7.93, "quadrupole_coupling_mm_per_s": 1.7, "Vzz_1e21_V_per_m2": -3.88, "asymmetry": 0.05, "Vzz_axis": "at 68° to its shortest bond (to S)"}}}, "ground_state": {"method": "r²SCAN", "program": "dft", "energy_above_hull_meV_per_atom": 74, "magnetic_order": "none"}, "notes_on_the_results": {"notes": ["By Löwdin's projections, Sb's valence shell holds 1.92 s and 2.29 p electrons, of which the p orbital along the axis of Vzz holds 0.78 electrons, and the two across it 0.75 each on average. These counts move charge from anions to cations, so they compare only between sites with like neighbours, and to about 0.03 electron. In our tests an imbalance of under 0.2 electron followed the gradient poorly. In a few test crystals an s electron was worth about −19 mm/s of shift, and a p electron +1."]}, "run_times": {"this_property": ["r²SCAN single point with electric field gradients (16 atoms, 180 k-points): 8 s on 16 vCPUs (Intel Xeon).", "r²SCAN single point (16 atoms, 180 k-points): 14 s on 16 vCPUs (Intel Xeon).", "Together these used 5.9 vCPU-minutes."]}}